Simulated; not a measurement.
{"formula": "GeSF2", "space_group": "Pnna", "property": "vacancy", "of": {"defect": "S vacancy", "charge": 0}, "method": {"name": "r²SCAN+rVV10 supercell, relaxed in a fixed cell", "program": "dft", "known_error": "In 25 pure metals the vacancy's energy was 0.3 eV from the measured one on average and up to 1.1 eV off, and five vacancies other than O's in compounds with a gap were 0.2 to 1.1 eV too low; no alloy or metallic compound was checked, and of magnetic compounds only two oxides, whose O vacancies were 0.3 and 0.9 eV too high."}, "notes": ["Only the neutral defect was calculated, though in a crystal with a gap a charged one may cost less.", "The remaining notes are on the crystal's structure and ground state.", "The gap of a halide in r²SCAN+rVV10 is typically 25 to 35% too narrow, by our tests."], "caution": "Some of these results are doubtful; see the notes after them.", "values": {"formation_energy_with_its_atom_put_in_its_element_eV": null, "element_as": null, "change_of_net_moment_muB": null}, "structure": {"cell": {"a": 5.794, "b": 4.618, "c": 10.921}, "sites": [["Ge", "4c", 0.25, 0, 0.143], ["S", "4d", -0.0038, 0.25, 0.25], ["F", "8e", 0.0963, 0.7285, 0.4501]], "relaxed_in": "r²SCAN+rVV10", "starting_structure": "a calculated one from the Alexandria database"}, "ground_state": {"method": "r²SCAN+rVV10", "program": "dft", "energy_above_hull_meV_per_atom": 31, "magnetic_order": "none"}, "notes_on_the_results": {"notes": ["Another defect let the crystal relax to a form that is 5 meV per atom lower, so the crystal is unstable at 0 K, and these numbers are for the undistorted form.", "Its energy isn't settled. Of the 35 atoms over 5.3 Å away, it moves 4 by more than the 0.5 Å that is allowed. The largest such move is F's 0.71 Å, so the supercell may be too small for it, or the crystal unstable. In a supercell of 64 atoms that repeats every 10.9 Å, the calculation gave 0.99 eV for the vacancy, against orthorhombic S₈ (space group Fddd). A lone vacancy's energy in this crystal may be very different, so nothing here counts as a value. A learned potential (PET-OMat) finds the crystal itself ready to distort, which may be its own error, so DFT started from the undistorted crystal. Other minima weren't looked for, and one may be lower."]}, "run_times": {"this_property": ["The learned potential PET-OMat, relaxations of a supercell with a vacancy (63 atoms, 1 defect position): 2.1 min on 16 vCPUs (AMD EPYC).", "r²SCAN+rVV10 relaxation in a fixed cell, 2 runs (6 k-points): 26 s (64 atoms, 7 steps) and 56 s (63 atoms, 16 steps) on 16 vCPUs (AMD EPYC).", "r²SCAN+rVV10 single point, 3 runs (63 atoms): from 21 s (16 k-points) to 27 s (6 k-points, spin-polarised) on 16 vCPUs (AMD EPYC), summing to 73 s.", "r²SCAN+rVV10 single point, 2 runs (16 atoms): 10 s (24 k-points) and 14 s (64 k-points) on 4 vCPUs (AMD EPYC).", "Together these used 77 vCPU-minutes.", "Its runs, timed or not, include those on the perfect crystal, but not any shared ones behind its element's energy."]}}